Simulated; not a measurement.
{"formula": "Pb2BiTaO6", "space_group": "R-3", "property": "spin–orbit splittings at the band edges", "method": {"name": "r²SCAN with spin–orbit coupling", "program": "dft", "known_error": "In our tests on 11 semiconductors with no atom heavier than tellurium, r²SCAN's split-off energies were typically 5% under the measured ones (in Carrier and Wei, arXiv:cond-mat/0403409), while its gaps are usually too narrow, and its spin splittings have had only one test against measurement (Sakano et al., arXiv:1205.3005)."}, "notes": ["The bands, and so the gap, were made self-consistent with spin–orbit coupling, with no atom moved.", "The crystal has an inversion, which with time reversal keeps every level twofold, so no band's spins are split.", "Coordinates of k are in the reciprocal axes of the conventional cell.", "The remaining notes are on the crystal's structure and ground state.", "With spin–orbit coupling a gap in r²SCAN is usually too narrow, so it needn't be nearer the real one than the gap without."], "structure": {"cell": {"a": 6.112, "c": 13.981}, "sites": [["Pb", "6c", 0, 0, 0.2673], ["Bi", "3a", 0, 0, 0], ["Ta", "3b", 0, 0, 0.5], ["O", "18f", 0.0476, 0.4404, 0.2526]], "relaxed_in": "r²SCAN", "starting_structure": "a calculated one from the Open Quantum Materials Database"}, "values": {"r²SCAN_gap_without_the_coupling_eV": 2.25, "r²SCAN_gap_with_the_coupling_eV": 1.97, "valence_top_at": "zone-boundary point k = (0.5, 0, 0.5)", "conduction_bottom_at": "zone-boundary point k = (0, 0, 1.5)", "valence_spin_splitting_meV": 0, "valence_spin_splitting_coefficient_α_eV_Å": 0, "conduction_spin_splitting_meV": 0, "conduction_spin_splitting_coefficient_α_eV_Å": 0}, "ground_state": {"method": "r²SCAN", "program": "dft", "energy_above_hull_meV_per_atom": 78, "magnetic_order": "none"}, "notes_on_the_results": {"notes": ["Without the coupling, neither edge is a threefold level that lies clear of the other bands, so no split-off energy is given.", "The remaining notes are on the crystal's structure and ground state.", "Without spin–orbit coupling, a wide gap in r²SCAN of an oxide of Bi is typically within about 10% of the measured edge of absorption."]}, "run_times": {"this_property": ["r²SCAN+SOC single point with band energies (10 atoms, 4×4×4 k-mesh, with a search for the band edges over many further k-points): 4 s on 16 vCPUs (AMD EPYC)."]}}